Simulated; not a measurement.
{"formula": "C16H11N3PtS4", "space_group": "P-1", "property": "relaxed structure and formation energy", "method": {"name": "r²SCAN+rVV10", "program": "dft", "known_error": "On molecular and organic crystals with hydrogen in our tests, none with a Hubbard U, it put 14 formation energies 0.1 eV per atom below their measured enthalpies, and made volumes 5% too small, on average. Its competing phases and elements may have used any of our builds. Put on one zero, their energies agreed within 0.13 meV per atom in nine of ten, but about one magnetic run in fifty ended in another state."}, "notes": ["The values with spin–orbit coupling rest on a further run, with no atom moved. All the others leave it out.", "The hull is built from a list of measured and predicted phases of these elements, in the same method. Most of those were relaxed by a learned potential and then loosely by DFT, which in a few left the potential's cell as it was.", "In our tests the cohesive energies of 22 transition metals missed by 0.4 eV per atom on average, and a compound carries its elements' errors in proportion.", "The formation energy leaves out zero-point energy, which matters with so much hydrogen.", "The cohesive energy is relative to free atoms, and not to free molecules.", "An organic compound can lie far above the hull and still keep, since its bonds change only over high barriers.", "The groups are judged by their atoms' distances, and leave out bonds to metals.", "A label such as C1 counts that element's sites, in the structure's order.", "The formation energy is relative to fcc Pt, graphite, N₂ molecules, H₂ molecules and orthorhombic S₈.", "Our list of phases has no other structure of this formula, so none was compared."], "caution": "Some of these results are doubtful; see the notes after them.", "values": {"formation_energy_eV_per_atom": 0.101, "energy_above_hull_meV_per_atom": 304, "cohesive_energy_eV_per_atom": 5.09, "band_gap_eV": 1.17, "gap_is_direct": false, "least_direct_gap_eV": 1.19, "density_g_per_cm3": 2.36, "volume_Å3_per_atom": 11.42, "magnetic_order": "none", "formation_energy_with_spin_orbit_eV_per_atom": 0.102, "band_gap_with_spin_orbit_eV": 1.17, "least_direct_gap_with_spin_orbit_eV": 1.19, "covalent_groups_of_non_metals_per_formula_unit": {"C10H8N2": 1, "C6H3NS4": 1}, "dimensions_of_bonding": 0, "is_polar": false, "nearest_neighbours_Å": {"C–H": 1.07, "C–C": 1.2, "C–N": 1.27, "C–S": 1.74, "Pt–N": 2.04}, "neighbours": {"Pt": "2 N at 2.04 Å (79° apart) and 2 S at 2.26 and 2.27 Å [PtN₂S₂ square, angles 79 to 96°]", "C1 and C3": "1 H at 1.08 Å, 1 N at 1.34 Å and 1 C at 1.38 Å (N–C–C 123°)", "C2, C8, C9, C11, C13 and C14": "1 H at 1.08 to 1.09 Å and 2 C at 1.38 to 1.39 Å (C–C–C 119 to 120°)", "C4": "2 H at 1.09 and 1.10 Å (107° apart), 1 C at 1.46 Å and 1 N at 1.46 Å (C–C–N 112°)", "C5 and C7": "1 N at 1.36 Å and 2 C at 1.39 to 1.45 Å", "C6": "2 C at 1.20 and 1.46 Å (177° apart)", "C10": "1 H at 1.07 Å and 1 C at 1.20 Å", "C12": "1 N at 1.27 Å and 2 S at 1.76 and 1.78 Å", "C15 and C16": "1 C at 1.35 Å and 2 S at 1.74 to 1.75 Å", "N1 and N2": "2 C at 1.34 to 1.36 Å (119° apart) and 1 Pt at 2.04 Å", "N3": "2 C at 1.27 and 1.46 Å (117° apart)", "H1, H2, H3, H4, H5, H6, H7, H8, H9, H10 and H11": "1 C at 1.07 to 1.10 Å", "S1 and S2": "1 C at 1.74 Å and 1 Pt at 2.26 to 2.27 Å (C–S–Pt 103°)", "S3 and S4": "2 C at 1.75 to 1.78 Å (96° apart)"}, "lowest_mixture_of_other_formulas": [{"formula": "C", "share_of_atoms": 0.452}, {"formula": "(NH4)2S", "space_group": "Fm-3m", "share_of_atoms": 0.367, "formation_energy_eV_per_atom": -0.377, "structure_is_from": "OQMD"}, {"formula": "PtS2", "space_group": "P-3m1", "share_of_atoms": 0.086, "formation_energy_eV_per_atom": -0.444, "structure_is_from": "the Materials Project"}, {"formula": "(NH4)2S5", "space_group": "P2_1/c", "share_of_atoms": 0.071, "formation_energy_eV_per_atom": -0.3, "structure_is_from": "the Materials Project"}, {"formula": "C3H6N6", "space_group": "P2_1/c", "share_of_atoms": 0.024, "formation_energy_eV_per_atom": -0.23}], "energy_above_that_mixture_meV_per_atom": 304}, "structure": {"cell": {"a": 8.182, "b": 8.656, "c": 11.642, "alpha": 96.7, "beta": 102.41, "gamma": 89.65}, "sites": [["Pt", "2i", 0.127, 0.1387, 0.32], ["C", "2i", 0.0269, 0.3145, 0.5339], ["C", "2i", 0.0727, 0.6506, 0.3848], ["C", "2i", 0.0905, 0.1235, 0.8315], ["C", "2i", 0.1169, 0.696, 0.9436], ["C", "2i", 0.1546, 0.8859, 0.5686], ["C", "2i", 0.1813, 0.6119, 0.0446], ["C", "2i", 0.1876, 0.0056, 0.6693], ["C", "2i", 0.2184, 0.7383, 0.3965], ["C", "2i", 0.2258, 0.2257, 0.8634], ["C", "2i", 0.2318, 0.5368, 0.1255], ["C", "2i", 0.2585, 0.857, 0.4885], ["C", "2i", 0.2982, 0.6673, 0.8139], ["C", "2i", 0.3271, 0.1054, 0.6977], ["C", "2i", 0.3477, 0.2156, 0.796], ["C", "2i", 0.4298, 0.1862, 0.2003], ["C", "2i", 0.4641, 0.292, 0.298], ["N", "2i", 0.0115, 0.8004, 0.5561], ["N", "2i", 0.0707, 0.0148, 0.7372], ["N", "2i", 0.1624, 0.6216, 0.8363], ["H", "2i", -0.0197, 0.6978, 0.9279], ["H", "2i", -0.0061, 0.1266, 0.8821], ["H", "2i", 0.0337, 0.557, 0.3136], ["H", "2i", 0.1413, 0.3795, 0.5396], ["H", "2i", 0.1614, 0.8182, 0.964], ["H", "2i", 0.235, 0.3117, 0.94], ["H", "2i", 0.2724, 0.4683, 0.1966], ["H", "2i", 0.2986, 0.7155, 0.3338], ["H", "2i", 0.3716, 0.9262, 0.5002], ["H", "2i", 0.4197, 0.0949, 0.6437], ["H", "2i", 0.4573, 0.2917, 0.8205], ["S", "2i", 0.2584, 0.0594, 0.1714], ["S", "2i", 0.3375, 0.3124, 0.4007], ["S", "2i", 0.3647, 0.5823, 0.6872], ["S", "2i", 0.4374, 0.8159, 0.8989]], "relaxed_in": "r²SCAN+rVV10", "before_relaxation": {"source": "a measured one from the Crystallography Open Database", "space_group": "P-1", "cell": {"a": 8.241, "b": 8.816, "c": 11.767, "alpha": 97.17, "beta": 102.27, "gamma": 90.09}, "sites": [["Pt", "2i", 0.1253, 0.1398, 0.3212], ["C", "2i", 0.0279, 0.3135, 0.5354], ["C", "2i", 0.071, 0.6519, 0.3844], ["C", "2i", 0.0946, 0.1197, 0.8307], ["C", "2i", 0.1256, 0.6939, 0.9442], ["C", "2i", 0.1546, 0.8833, 0.5668], ["C", "2i", 0.1855, 0.6092, 0.0431], ["C", "2i", 0.1885, 0.0034, 0.6688], ["C", "2i", 0.2172, 0.7366, 0.397], ["C", "2i", 0.229, 0.2208, 0.8606], ["C", "2i", 0.2348, 0.5349, 0.1205], ["C", "2i", 0.2583, 0.8533, 0.4882], ["C", "2i", 0.3026, 0.6687, 0.8131], ["C", "2i", 0.3268, 0.1027, 0.6961], ["C", "2i", 0.3477, 0.2114, 0.7936], ["C", "2i", 0.4263, 0.1861, 0.2029], ["C", "2i", 0.4607, 0.2905, 0.2987], ["N", "2i", 0.0114, 0.8001, 0.5546], ["N", "2i", 0.073, 0.0127, 0.736], ["N", "2i", 0.171, 0.6205, 0.8367], ["H", "2i", 0.0033, 0.7002, 0.931], ["H", "2i", 0.0146, 0.1255, 0.8784], ["H", "2i", 0.0395, 0.5715, 0.3217], ["H", "2i", 0.1276, 0.372, 0.5439], ["H", "2i", 0.1736, 0.7993, 0.963], ["H", "2i", 0.2397, 0.2965, 0.9269], ["H", "2i", 0.2742, 0.4757, 0.1824], ["H", "2i", 0.288, 0.7144, 0.3433], ["H", "2i", 0.3573, 0.9131, 0.4974], ["H", "2i", 0.4063, 0.0956, 0.648], ["H", "2i", 0.4425, 0.2787, 0.8142], ["S", "2i", 0.2546, 0.0601, 0.173], ["S", "2i", 0.3356, 0.3127, 0.4015], ["S", "2i", 0.3674, 0.5848, 0.6862], ["S", "2i", 0.4405, 0.8187, 0.8961]]}}, "measured": ["Measured at 150 K: a = 8.241 Å, b = 8.816 Å, c = 11.767 Å, α = 97.17°, β = 102.27° and γ = 90.09° (Yzambart et al., Organometallics, 2014; COD 4083308). The relaxed volume is 3.5% smaller. In the measured cell, the relaxed fractional coordinates put every atom but H within 0.08 Å of its measured place, and every H within 0.21 Å. A measured place of H is often rough, above all where it was found with X-rays, which hardly see H and put it too near the atom that it is bonded to."], "notes_on_the_results": {"notes": ["DFT reaches this structure both by itself and after a learned potential has taken the relaxation's first steps. No distortion of lower symmetry was looked for, except any that an order of spins or orbitals brings, so the crystal may be unstable against one.", "The strongest bonds, judged by their lengths, form separate PtC₁₆N₃H₁₁S₄ groups, and the shortest contact between those is C–H at 2.40 Å. Between atoms other than H it is Pt–C at 3.34 Å.", "No moments survive from a start with parallel spins.", "The band gap is indirect, from the zone-boundary point k = (0, 0, 0.5) to the zone-boundary point k = (0, 0.5, −0.5). The least direct gap lies at the zone-boundary point k = (0, 0, 0.5). Here k is in the reciprocal axes of the conventional cell.", "In our tests on crystals of molecules, so narrow a gap in r²SCAN+rVV10 was typically 25 to 40% narrower than HSE06's."]}, "run_times": {"relaxation_and_ground_state": ["The learned potential PET-MAD, first guess at the structure, which DFT may not use (70 atoms): 60 s on 4 vCPUs (AMD EPYC).", "r²SCAN+rVV10 single point, 3 runs (70 atoms, 12 k-points): from 14 s to 24 s (spin-polarised) on 16 vCPUs, summing to 61 s.", "r²SCAN+rVV10 relaxation, 5 runs (70 atoms): from 9 s (12 k-points, 2 steps) to 53 s (12 k-points, 15 steps) on 16 vCPUs, summing to 2.8 min.", "r²SCAN+rVV10 single point with band energies, 2 runs (70 atoms, 12 k-points): 52 s (bands at 52 k-points) and 59 s (bands at 83 k-points) on 16 vCPUs.", "r²SCAN+rVV10+SOC single point with band energies (70 atoms, 12 k-points, bands at 12 k-points): 45 s on 16 vCPUs (Intel Xeon).", "Together these used 1.8 vCPU-hours."]}}